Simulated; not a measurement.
{"formula": "La3NiSi3", "space_group": "Imm2", "property": "surface energy and work function", "of": {"face": "(0 1 1)", "terminations": ["La, with Si at 0.79 Å and Ni at 1.07 Å beneath it as cut", "La, with La at 0.77 Å, Si at 1.56 Å and Si at 1.90 Å beneath it as cut"]}, "method": {"name": "r²SCAN on a slab", "program": "dft", "known_error": "In our r²SCAN tests on four faces of Fe and Ni, work functions were 0.25 to 1.0 eV too low, and Fe's mean surface energy matched measurement; other magnets' are untested."}, "notes": ["The slab was started in the crystal's magnetic order, and no other was tried at the face.", "The surface stress is rough: in our test on one face of a metal, it went from 0.8 to 1.9 N/m with the mesh and the thickness.", "The slab's two sides differ, so its energy and stress are their means, and any pair of numbers is in the order of the terminations.", "The slab is bare and stoichiometric. A learned potential (PET-OMat) chose its cut and starting positions, from which r²SCAN relaxed it, with its middle held. A reconstruction may have been missed, and no other thickness was tried."], "caution": "The crystal's structure or ground state is in some doubt; see the notes after the results.", "values": {"mean_surface_energy_J_per_m2": 1.34, "work_function_eV": [2.81, 2.6], "mean_tensile_surface_stress_averaged_over_directions_N_per_m": 1.3, "outer_atoms_move_out_from_slab_middle_A": [{"La": -0.15}, {"La": -0.3}]}, "structure": {"cell": {"a": 4.088, "b": 4.414, "c": 18.307}, "sites": [["La", "2a", 0, 0, 0], ["La", "2a", 0, 0, 0.3647], ["La", "2b", 0, 0.5, 0.6797], ["Ni", "2b", 0, 0.5, 0.1131], ["Si", "2a", 0, 0, 0.5499], ["Si", "2a", 0, 0, 0.8166], ["Si", "2b", 0, 0.5, 0.2373]], "relaxed_in": "r²SCAN", "starting_structure": "a calculated one from the Materials Project", "slab": {"atoms": 21, "thickness_A": 12.9, "surface_cell": {"a": 4.09, "b": 9.63, "gamma": 77.8}}}, "ground_state": {"method": "r²SCAN", "program": "dft", "energy_above_hull_meV_per_atom": 27, "magnetic_order": "ferromagnetic", "kind_of_order_is_decided_in_this_method": false}, "notes_on_the_results": {"notes": ["The cut breaks 23.4 La–Si (3.13 to 3.34 Å), 10.4 La–La (3.90 to 3.96 Å) and 7.8 La–Ni (3.03 to 3.25 Å) bonds per nm², for the two new faces together.", "Another cut of this face gives 1.29 J/m², as the mean of its two sides.", "The remaining notes are on the crystal's structure and ground state.", "Learned potentials relaxed some other structures of this formula and put them higher, and DFT didn't calculate them, so one may still be lower.", "The magnetic order is undecided, since a rougher run with opposed spins, which are slight within the atomic spheres, ended near or below parallel spins and wasn't followed up. DFT often gives a metal weak moments that the real one lacks, so this one's may not be real."]}, "run_times": {"this_property": ["The learned potential PET-OMat, first guess at the structure, which DFT may not use (7 atoms): 7 s on 4 vCPUs (AMD EPYC).", "The learned potential PET-OMat, screening and relaxations of candidate slabs, 3 runs (at most 96 atoms): from 47 s (1 face) to 2.3 min (13 faces) on 16 vCPUs (AMD EPYC), summing to 3.9 min.", "r²SCAN relaxation in a fixed cell, 5 runs (spin-polarised, cell with vacuum): from 42 s (14 atoms, 81 k-points, 4 steps) to 5.0 min (21 atoms, 36 k-points, 6 steps) on 16 vCPUs, summing to 15 min.", "r²SCAN single point, 8 runs (spin-polarised): from 49 s (14 atoms, 182 k-points, cell with vacuum) to 12 min (21 atoms, 78 k-points, cell with vacuum) on 16 vCPUs, summing to 33 min.", "Together these used 14 vCPU-hours.", "These runs were for 5 cuts of its faces together."]}}